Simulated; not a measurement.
{"formula": "SiSe2", "space_group": "I-42d", "property": "point defect", "of": {"defect": "interstitial Si"}, "method": {"name": "r²SCAN+rVV10 supercell at one k-point, searched from several starting structures in PBEsol, corrected for its size, and set against HSE06's band edges", "program": "VASP 6.6.1, with our DFT code for the band edges and the permittivity, and pydefect 0.10.1 for the correction"}, "notes": ["Charges from +4 to −4 were calculated, in a supercell of 48 atoms whose images lie 11.6 Å apart. There, at one mean-value k-point, away from Γ, VASP relaxed 35 defect structures with PBEsol, and then, with r²SCAN+rVV10, the best at each charge that the defect held. A relaxation stops, often at its first step in the second functional, once it is predicted to gain under 4 meV more in the first or 8 meV in the second, and that gain is counted. One that runs out of steps may have up to 50 meV left. The size correction (after Kumagai and Oba) uses a static permittivity of 7.8 to 8.6 by axis.", "The remaining notes are on the crystal's structure and ground state.", "The gap in r²SCAN+rVV10 is typically 20 to 30% too narrow, by our tests."], "caution": "Some of these results are doubtful; see the notes after them.", "structure": {"cell": {"a": 5.784, "c": 9.17}, "sites": [["Si", "4a", 0, 0, 0], ["Se", "8d", 0.2334, 0.25, 0.125]], "relaxed_in": "r²SCAN+rVV10", "starting_structure": "a calculated one from the Alexandria database"}, "values": {"host_band_gap_eV": 3.27, "stable_charges": [2, 0, -1, -2], "transition_levels": [{"charges": "+2/0", "above_valence_band_eV": 1.39, "below_conduction_band_eV": 1.89}, {"charges": "0/-1", "above_valence_band_eV": 1.76, "below_conduction_band_eV": 1.52}, {"charges": "-1/-2", "above_valence_band_eV": 2.36, "below_conduction_band_eV": 0.92}], "formation_energy_with_fermi_level_at_valence_band_top_eV": {"+4": 0.26, "+3": 0.29, "+2": 0.21, "+1": 1.76, "0": 2.98, "-1": 4.74, "-2": 7.09, "-3": 11.02}, "formation_energy_with_fermi_level_in_mid_gap_eV": 2.98, "growth_for_these_energies": {"favours_the_defect": "most", "chemical_potentials_from_elements_at_0_K_eV": {"Si": 0.0}, "in_equilibrium_with": ["elemental Si"]}, "opposite_growth": {"chemical_potentials_from_elements_at_0_K_eV": {"Si": -1.5}, "in_equilibrium_with": ["elemental Se"], "adds_to_formation_energy_eV": 1.5}, "unpaired_electrons": {"+2": 0, "0": 0, "-1": 1, "-2": 0}, "capture_of_a_carrier": {"charge_before": 2, "captures": "electron", "zero_phonon_line_eV": 1.72, "relaxation_energy_eV": 0.87, "mean_phonon_energy_meV": null, "huang_rhys_factor": null, "classical_barrier_to_nonradiative_capture_eV": null, "emission_peak_if_radiative_eV": 0.85, "emission_width_at_300_K_eV": 0.5}}, "ground_state": {"method": "r²SCAN+rVV10", "program": "our DFT code", "energy_above_hull_meV_per_atom": 0, "magnetic_order": "none"}, "notes_on_the_results": {"notes": ["Aligned by the mean electrostatic potential, HSE06's valence-band top lies 0.31 eV below r²SCAN+rVV10's, and its conduction-band bottom 0.23 eV above r²SCAN+rVV10's, whose gap is 2.74 eV with the supercell's settings. Unless it is said below, a deep level stays put while those edges move, so its depth changes by that edge's shift.", "The level (+2/0) takes more than one electron at once (negative U), and there the charge +1 lies 0.17 eV higher.", "At a charge of +2, it has 6 Se at 2.60 to 3.03 Å. At a charge of 0, it has 2 Se at 2.33 to 2.75 Å and 1 Si at 2.34 Å, and one Se atom has moved 0.9 Å away from it. At a charge of −1, with one unpaired electron and 44% of the atoms' spin on one Si, it has 1 Se at 2.22 Å and 2 Si at 2.31 Å, and one Se atom has moved 1.7 Å away from it. At a charge of −2, it has 1 Se at 2.28 Å and 2 Si at 2.30 Å, and one Se atom has moved 1.7 Å away from it.", "At a charge of +4 it or the atoms near it can rearrange, but the best such structure that was found misses being stable by 0.04 eV where it comes nearest: it has 4 Se at 2.39 Å.", "At a charge of +2 the defect can capture an electron from the conduction-band bottom, which frees 1.72 eV. The atoms then rearrange, by 32.5 amu^½ Å in mass-weighted distance, and give 0.87 eV to phonons, so the emission peaks at 0.85 eV. Of that relaxation, 0.10 eV is the correction for the cell's size, mostly for the ions' polarisation beyond it. The motion and its forces are only those within the cell. An atom moves by 1.5 Å or more, so that distance is too long if a like site lies nearer. By the forces that set off that motion, the phonons' mean energy is 13 meV, and so the Huang–Rhys factor is 68. That makes the band 0.25 eV wide at half its height in the cold, and 0.50 eV at 300 K. The two states' parabolas cross 0.21 eV up, which is the classical barrier to capture without light. Any error in HSE06's gap passes into these energies. This capture is at the level (+2/+1), 1.55 eV above the valence-band top and 1.72 eV below the conduction-band bottom. That isn't among the levels above, since the state at a charge of +1 misses being stable by 0.17 eV where it comes nearest. In that state, with one unpaired electron and 40% of the atoms' spin on one Si, it has 2 Se at 2.29 to 2.54 Å and 1 Si at 2.33 Å, and one Se atom has moved 0.8 Å away from it. One pair of parabolas doesn't describe so long a move, so the phonons' energy, the Huang–Rhys factor and the barrier can't be trusted. In our tests in GaN, this method's emission peaks were 0.15 to 0.9 eV too low.", "At a charge of −4 at least one starting structure didn't settle, or rearranged the whole cell, and is left out.", "With the Fermi level at the valence-band top, the formation energy is 14.74 eV at a charge of −4. By these runs that charge is never stable, and in a larger cell the defect may not keep it.", "At a charge of −3, where it isn't stable, the last carriers may be the band's own, which only so small a cell holds near the defect. The size correction reaches 3.8 eV, so the energy at a charge of +4 and +3 is less sure. Each charge's spin was chosen at a k-point that splits degenerate levels, and in PBEsol unless another came close there, so a higher one may be the true one. Only the nearest neighbours are listed, so longer bonds may be left out. HSE06 often makes so wide a gap too narrow, by a few tenths of an eV or, in the widest, by over 2 eV, so levels may lie further from one edge or both than is given, and one just inside the true gap may be missed. The edges' error also passes into the formation energies of charged states, and of those with a shallow or localised carrier.", "Another form of this crystal is 4 meV per atom lower, so this one may be unstable to a distortion that this supercell can't hold."], "on_the_method": {"known_error": "This sort of defect wasn't checked systematically, but donors' levels deeper than 0.1 eV were 0.4 eV from measured ones on average, and anion vacancies' 0.6 eV; formation energies were 0.5 eV off for Schottky and Frenkel pairs, nearly all in halides, and a like calculation of neutral oxygen vacancies was 0.8 eV off."}}, "run_times": {"this_property": ["Our DFT code, r²SCAN single point, 2 runs (6 atoms): 6 s (75 k-points) and 8 s (245 k-points) on 4 vCPUs (AMD EPYC).", "Our DFT code, r²SCAN single point with band energies, 3 runs (6 atoms, 75 k-points): from 7 s (bands at 17 k-points) to 12 s (bands at 60 k-points) on 4 vCPUs (AMD EPYC), summing to 27 s.", "Our DFT code, HSE06 single point with band energies (6 atoms, 75 k-points, bands at 4 k-points): 46 s on 16 vCPUs (Intel Xeon).", "Our DFT code, r²SCAN single point with band energies (6 atoms, 5×5×5 k-mesh, bands at 4 k-points): 12 s on 4 vCPUs (Intel Xeon).", "Our DFT code, r²SCAN DFPT Γ-point phonons, permittivity and Born charges with their ground state (6 atoms, 5×5×5 k-mesh, further k-points of its own for the field's response): 9 s on 16 vCPUs (AMD EPYC).", "pydefect, finite-size charge corrections, 39 runs: 2 to 3 s each on 4 vCPUs (AMD EPYC), summing to 97 s.", "Its runs, timed or not, include those on the perfect crystal, and any on an element, but not those behind its hull of competing phases."]}}